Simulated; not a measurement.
{"formula": "KLi4Cu3F12", "space_group": "Im-3", "property": "band gap", "method": {"name": "HSE06, without phonons or spin–orbit coupling", "program": "The DFT code, with its own PAW data", "known_error": "In our tests on 44 magnetic insulators of 3d metals, HSE06 missed the measured gap, mostly an edge of absorption, by 0.7 eV on average, and was usually too wide."}, "notes": ["HSE06 can hold up moments and open a false gap in a compound of more than divalent copper that is really a metal.", "The remaining notes are on the crystal's structure and ground state.", "Without a U, r²SCAN can turn an insulating oxide or halide with moments into a metal.", "r²SCAN can give a metal moments that are too large, or that the real one lacks, and can choose the wrong order."], "caution": "The crystal's structure or ground state is in some doubt; see the notes after the results.", "structure": {"cell": {"a": 7.452}, "sites": [["K", "2a", 0, 0, 0], ["Li", "8c", 0.25, 0.25, 0.25], ["Cu", "6b", 0, 0.5, 0.5], ["F", "24g", 0, 0.173, 0.3223]], "relaxed_in": "r²SCAN", "starting_structure": "a calculated one from the Alexandria database"}, "values": {"band_gap_eV": 0.5, "gap_type": null, "least_direct_gap_eV": null, "sizes_of_the_largest_moments_within_atomic_spheres_μB": {"Cu": 0.82}}, "ground_state": {"method": "r²SCAN", "program": "dft", "energy_above_hull_meV_per_atom": 28, "band_gap_eV": 0.0, "magnetic_order": "ferromagnetic", "kind_of_order_is_decided_in_this_method": false}, "notes_on_the_results": {"notes": ["By itself the majority spin has a gap of 0.52 eV, and the minority spin one of 0.82.", "The band edges were sought over the whole zone, but the least direct gap wasn't.", "HSE06's state is the lowest that the DFT code found in a search among other orbitals, spin states and valences, in the ground state's cell and magnetic order.", "It lies 3.9 meV per atom below the state that HSE06 reaches without a search, which has no gap.", "Atoms of Cu whose moments are alike in size in r²SCAN, at about 0.52 μB, have from 0.00 to 0.82 μB in it.", "Its electrons have less symmetry than the structure, which wasn't relaxed in that state.", "A distortion would probably widen the gap.", "The search can miss a lower state, and doesn't try orders of the charges or orbitals that need a larger cell.", "The gap is from a k-mesh of 125 points, and changes by under 1% on one of 343.", "The remaining notes are on the crystal's structure and ground state.", "The magnetic order is undecided, since the lowest states are too close to rank with confidence.", "The ground state's Fermi level lies less than 0.1 eV above a gap of about 0.5 eV, with 2 electrons between them for every 20 atoms, and less than 0.1 eV below a gap of about 1.7 eV, with 1 hole between them for every 20 atoms. A functional without exact exchange, or a high symmetry, can spread out a carrier that the real crystal traps."]}, "run_times": {"this_property": ["HSE06 single point (20 atoms, 5×5×5 k-mesh, spin-polarised): 1.7 min on 16 vCPUs (Intel Xeon).", "HSE06 search for a lower state of the electrons (20 atoms, 5×5×5 k-mesh, spin-polarised): 50 min on 16 vCPUs (Intel Xeon).", "HSE06 single point with a search for the band edges (20 atoms, 5×5×5 k-mesh, spin-polarised): 2.5 min on 16 vCPUs (Intel Xeon).", "HSE06 single point with a search for the band edges, on a denser k-mesh (20 atoms, 7×7×7 k-mesh, spin-polarised): 8.4 min on 16 vCPUs (Intel Xeon).", "Together these used 17 vCPU-hours."]}}